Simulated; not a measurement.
{"formula": "MgMn3Cl8", "space_group": "R-3m", "property": "Bader charges", "method": {"name": "r²SCAN+U+rVV10 (U = 1.7 eV on Mn), with Bader's analysis of the density", "program": "our DFT code", "known_error": "In our tests on over 100 crystals, our DFT code's and VASP's mean charges of an element differed by 0.01 e in the median, and by about 0.3 e at most, in perchlorates, where our DFT code's match a calculation with all the electrons."}, "notes": ["A Bader charge is not an oxidation state: in a salt it's usually smaller, and in an alloy it also counts how the atoms share the space.", "Our own script averages the atoms' charges, and gives any maximum of the density on a bond between two like atoms of a non-metal or metalloid to those atoms.", "The remaining notes are on the crystal's structure and ground state.", "In our tests on five chlorides and bromides, the gap in r²SCAN with a U was up to 1.5 eV too narrow.", "r²SCAN+U+rVV10 can choose the wrong magnetic order, or give one to a crystal that really has none."], "values": {"mean_charges_e": {"Mg": 1.74, "Mn": 1.45, "Cl": -0.76}, "mean_basin_volumes_Å3": {"Mg": 5.5, "Mn": 11.2, "Cl": 29.0}}, "structure": {"cell": {"a": 7.35, "c": 17.452}, "sites": [["Mg", "3a", 0, 0, 0], ["Mn", "9e", 0.5, 0, 0], ["Cl", "6c", 0, 0, 0.2536], ["Cl", "18h", 0.1645, 0.8355, 0.0792]], "relaxed_in": "r²SCAN+U+rVV10 (U = 1.7 eV on Mn)", "starting_structure": "a calculated one from the Alexandria database"}, "ground_state": {"method": "r²SCAN+U+rVV10", "program": "our DFT code", "energy_above_hull_meV_per_atom": 1, "magnetic_order": "antiferromagnetic"}, "notes_on_the_results": {"notes": ["The remaining notes are on the crystal's structure and ground state.", "The crystal's relaxation began in space group C2/m with 12 atoms in the primitive cell, and ended within 0.03 Å of the higher symmetry of space group R-3m."]}, "run_times": {"this_property": ["Our DFT code, r²SCAN+U+rVV10 single point with Bader charges (24 atoms, 72 k-points, spin-polarised): 38 s on 16 vCPUs (Intel Xeon)."]}}